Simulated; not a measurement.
{"formula": "Sr2YbNbO6", "space_group": "P2_1/c", "property": "the electronic and static permittivities, Born charges and optical vibrations at Γ", "method": {"name": "the dielectric response, starting from the crystal as relaxed in B3LYP", "program": "our DFT code", "run_in": "B3LYP", "as_run": ["Our DFT code calculated the response to a field and the vibrations at Γ by perturbation theory in B3LYP, for the relaxed crystal, in its magnetic order. The force constants come from a coarser k-mesh than usual, on which soft polar vibrations come out too soft."], "by_quantity": ["birefringence: B3LYP, of the electrons alone, at long wavelengths; in size", "refractive index: B3LYP, of the electrons alone, at long wavelengths"], "in_general": "Perturbation theory gives the electronic permittivity and, except in most magnets, the Born charges. Where it can't take the ground state's functional, another stands in. Harmonic vibrations give the ions' part. Against measurements, r²SCAN's electronic permittivity was typically 5% off (HSE06's 2%), at worst 31% high or 66% low, and the top frequency 3%. Across 120 crystals, r²SCAN's static permittivity was typically 4% off below 20, and 21% above. Our DFT code gives the electrons' response and force constants. A repeat uses VASP. Our own scripts take slopes where runs give only forces or Berry phases, impose symmetry and sum rules, find the modes, and apply Gonze and Lee's formulas."}, "notes": ["Our DFT code calculated the response to a field and the vibrations at Γ by perturbation theory in B3LYP, for the relaxed crystal, in its magnetic order. The force constants come from a coarser k-mesh than usual, on which soft polar vibrations come out too soft."], "values": {"electronic_permittivity": 4.05, "static_permittivity": 33.5, "refractive_index": 2.014, "birefringence": 0.008, "lowest_optical_vibration_at_Γ_in_cm⁻¹": 85, "highest_vibration_at_Γ_without_the_longitudinal_shift_in_cm⁻¹": 779, "highest_vibration_at_Γ_with_the_longitudinal_shift_in_cm⁻¹": 779}, "structure": {"cell": {"a": 5.822, "b": 5.885, "c": 10.087, "beta": 125.06}, "sites": [["Sr", "4e", 0.2572, 0.034, 0.7498], ["Yb", "2a", 0, 0, 0], ["Nb", "2d", 0.5, 0, 0.5], ["O", "4e", 0.187, 0.0229, 0.2642], ["O", "4e", 0.2665, 0.7006, 0.0388], ["O", "4e", 0.3452, 0.2268, 0.0432]], "relaxed_in": "B3LYP", "starting_structure": "a measured one from the Crystallography Open Database"}, "notes_on_the_results": {"notes": ["Electronic permittivity ε∞, with the ions held: 4.05 along b, and from 4.04 to 4.07 in the plane of a and c, with a mean of 4.05. Well below the gap and above the vibrations, the mean gives a refractive index of 2.014, and the birefringence is 0.008.", "Born charges in e, as means over directions: Sr +2.49, Yb +4.47, Nb +6.79, O1 −2.71 (principal values −4.47, −1.93 and −1.73), O2 −2.70 (principal values −4.48, −1.87 and −1.77), O3 −2.71 (principal values −4.49, −1.85 and −1.78).", "Static permittivity, with the ions free and the cell held: 33.4 along b, and from 30.8 to 36.4 in the plane of a and c, with a mean of 33.5. Of the 29.5 that the ions add to the mean, 5.03 comes from the vibration at 171 cm⁻¹ (kinetic energy 52% O and 36% Yb), 4.15 from that at 165 cm⁻¹ (48% O, 32% Yb and 13% Nb) and 3.67 from that at 167 cm⁻¹ (53% Yb and 39% O). The lowest vibration that adds 0.1 or more is at 85 cm⁻¹ (41% Yb, 40% Sr and 12% O), and adds 0.19. The polar vibrations' mean frequency, weighted by what each adds and taken over inverse squares, is 156 cm⁻¹.", "Optical vibrations at Γ, without the longitudinal shift, run from 85 to 779 cm⁻¹, and number 57. The lowest one's kinetic energy is 41% Yb, 40% Sr and 12% O, and the highest one's 100% O. With the field that a long polar wave brings, the polar vibrations reach 698 cm⁻¹ at most, so the highest frequency is still the 779 of one that isn't polar."]}, "run_times": {"this_calculation": ["Our DFT code, B3LYP DFPT Γ-point phonons with their ground state, with its SCF unconverged (40 atoms, 9 k-points, spin-polarised): 71 s on 32 vCPUs (AMD EPYC).", "Our DFT code, B3LYP DFPT Γ-point phonons with their ground state (40 atoms, 9 k-points, spin-polarised): 8.3 h on 32 vCPUs (Intel Xeon).", "Our DFT code, B3LYP single point (40 atoms, 18 k-points, spin-polarised): 47 min on 16 vCPUs (AMD EPYC).", "Our DFT code, B3LYP DFPT permittivity and Born charges with their ground state (40 atoms, 18 k-points, spin-polarised): 54 min on 32 vCPUs (AMD EPYC).", "Together these used 308 vCPU-hours."]}}